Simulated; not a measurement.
{"formula": "Li3TbHo2Se6", "space_group": "C2/m", "property": "band gap", "method": {"name": "HSE06, without phonons or spin–orbit coupling", "program": "our DFT code", "known_error": "In our tests on six semiconductors with 4f electrons in the core, HSE06's gap was narrower than the measured one, mostly an edge of absorption, by 0.35 eV on average and by up to 0.6."}, "notes": ["HSE06's band edges were sought on its k-mesh, at points where the ground state's bands lie at or near their edges, and where its own levels pointed to a narrower gap. So a place that symmetry doesn't fix is usually taken from those bands, and is only rough.", "Real 4f levels can lie within the gap, and absorb light below it.", "Coordinates of k are in the reciprocal axes of the conventional cell.", "The remaining notes are on the crystal's structure and ground state.", "Tb and Ho are calculated as trivalent, with their 4f electrons held in the core, so those moments and levels are left out. Their PAW files are pslibrary's, regenerated with an added f projector that was set by agreement with VASP."], "values": {"band_gap_eV": 2.36, "gap_type": "indirect", "valence_top_at": "near k = (0.12, 0.15, −0.03)", "conduction_bottom_at": "zone-boundary point k = (0.5, 0.5, −0.5)", "least_direct_gap_eV": 2.96, "least_direct_gap_at": "near k = (0.01, 0.75, 0)"}, "structure": {"cell": {"a": 7.011, "b": 12.145, "c": 6.895, "beta": 109.82}, "sites": [["Li", "2a", 0, 0, 0], ["Li", "4g", 0, 0.3328, 0], ["Tb", "2d", 0, 0.5, 0.5], ["Ho", "4h", 0, 0.1666, 0.5], ["Se", "4i", 0.2481, 0, 0.7513], ["Se", "8j", 0.2485, 0.1679, 0.2492]], "relaxed_in": "r²SCAN", "starting_structure": "a calculated one from the Alexandria database"}, "ground_state": {"method": "r²SCAN", "program": "our DFT code", "energy_above_hull_meV_per_atom": 0, "band_gap_eV": 1.97, "magnetic_order_without_4f_moments": "none"}, "run_times": {"this_property": ["Our DFT code, HSE06 single point with band energies (12 atoms, 36 k-points, bands at 3 k-points): 3.9 min on 16 vCPUs (Intel Xeon)."]}}